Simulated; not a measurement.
{"material": "amorphous Al₇₆Zr₁₉Ti₅ oxide", "nominal_atomic_percent": {"Al": 29.01, "O": 61.83, "Ti": 1.91, "Zr": 7.25}, "how_its_cells_were_made": "The learned potential PET-MAD-S 1.6 cooled 6 melts of about 99 atoms (starting temperature 3000 to 3200 K) at 66 to 70 K/ps, with its pressure corrected to DFT's, to 45% of their starting temperature, and then to 300 K in a few ps. VASP, in r²SCAN+rVV10 without spin, then relaxed each glass's atoms and volume at 0 K. Springs kept the hot anions from pairing. So fast a quench leaves more disorder than a real glass has, and the composition may really crystallise or unmix.", "cell": "Number 6 of 6. One cell's values scatter about the glass's.", "atoms_in_the_cell": {"Al": 30, "O": 63, "Ti": 1, "Zr": 8}, "structure": {"method": "A learned potential's quench, last relaxed in r²SCAN+rVV10 by our DFT code.", "cubic_cell_side_angstrom": 10.429, "positions_angstrom": {"Al": [[10.42, 7.72, 7.05], [4.68, 7.57, 4.29], [7.51, 6.3, 6.91], [0.24, 1.55, 5.39], [8.32, 8.66, 5.4], [4.4, 9.97, 8.53], [8.73, 1.76, 2.78], [0.08, 3.66, 3.15], [6.19, 7.27, 9.49], [3.37, 6.17, 0.11], [8.22, 4.13, 1.64], [4.63, 5.47, 7.74], [6.46, 6.2, 2.17], [7.63, 1.1, 5.58], [9.24, 8.17, 10.17], [5.66, 9.54, 5.83], [3.15, 1.9, 10.26], [2.89, 7.97, 6.89], [1.54, 5.38, 8.3], [9.15, 5.47, 9.24], [9.26, 9.37, 2.54], [5.35, 1.98, 7.64], [4.95, 1.75, 4.49], [1.02, 3.71, 0.12], [2.25, 5.91, 3.09], [5.72, 4.78, 4.87], [8.12, 3.73, 6.55], [8.89, 10.31, 8.13], [1.64, 8.87, 1.03], [0.34, 2.71, 7.93]], "O": [[5.56, 6.12, 3.72], [9.81, 1.24, 8.71], [2.38, 0.28, 0.35], [0.56, 5.38, 3.38], [3.98, 1.23, 8.83], [3.02, 6.42, 7.78], [8.95, 8.07, 1.49], [8.13, 0.18, 2.19], [9.62, 2.85, 6.48], [5.28, 8.83, 9.5], [10.06, 6.46, 0.08], [0.48, 9.82, 2.2], [4.53, 2.87, 0.43], [4.38, 4.97, 6.0], [8.85, 7.34, 6.39], [1.69, 4.05, 7.17], [6.94, 2.4, 6.52], [6.15, 0.5, 4.75], [5.25, 8.7, 3.13], [4.9, 5.79, 9.65], [1.32, 0.26, 4.48], [7.92, 4.66, 10.34], [10.38, 4.09, 9.1], [10.28, 9.33, 7.7], [8.23, 9.71, 9.66], [8.2, 4.93, 7.82], [2.95, 7.22, 4.03], [7.75, 2.43, 1.25], [5.13, 3.76, 8.15], [6.66, 8.21, 5.3], [8.19, 5.83, 2.35], [9.03, 1.17, 4.54], [0.47, 9.04, 10.09], [4.21, 8.49, 5.81], [8.02, 7.15, 9.22], [4.21, 2.11, 6.06], [6.03, 4.55, 1.61], [5.97, 6.7, 7.66], [1.2, 1.38, 6.93], [5.51, 0.07, 7.27], [2.15, 5.05, 9.93], [7.26, 5.03, 5.62], [2.81, 9.32, 8.04], [1.37, 7.96, 5.98], [1.59, 2.3, 9.4], [3.03, 7.88, 0.38], [10.2, 4.28, 1.37], [6.6, 1.93, 9.18], [3.01, 4.44, 3.87], [2.25, 2.87, 1.33], [3.38, 5.54, 1.74], [5.58, 3.3, 3.93], [1.14, 7.41, 2.21], [9.55, 8.72, 4.16], [8.71, 3.48, 3.31], [0.03, 1.93, 2.35], [1.07, 2.87, 4.48], [0.17, 6.41, 8.1], [8.11, 10.12, 6.52], [6.03, 7.36, 0.94], [5.44, 0.31, 1.01], [2.79, 9.48, 2.5], [3.68, 1.76, 3.29]], "Ti": [[9.96, 6.35, 1.87]], "Zr": [[1.42, 8.74, 3.97], [1.83, 1.05, 2.52], [4.63, 8.97, 1.33], [4.18, 3.67, 2.29], [7.19, 0.72, 0.31], [2.76, 3.47, 5.62], [6.12, 3.82, 9.96], [1.26, 0.15, 8.81]]}}, "density": {"method": "The volume that VASP's r²SCAN+rVV10 gave after the learned potential's quench.", "known_error": "It was 4% from the measured density (root mean square) in 45 oxide glasses and dense films.", "g_per_cm3": 3.8}, "thermal_conductivity": {"method": "Calculated by the harmonic theory of Allen and Feldman, in r²SCAN+rVV10 without spin, by our plane-wave PAW DFT code. That relaxed the cell's atoms again at its volume, to 0.003 eV/Å, and found its force constants by perturbation theory, at 500 eV and Γ. They were interpolated to 4×4×4 wavevectors, with the long-ranged forces of the Born charges. A mode's diffusivity sums its couplings to the others by the heat flux, and we gave that sum's delta function a Gaussian's standard deviation of 1.4 meV, which is four spacings of the lower half of the modes. The modes have Bose–Einstein statistics, and the structure is frozen at every temperature. Anharmonicity, the long free paths of sound waves, any electrons' heat and a film's interfaces are left out.", "known_error": "It usually reads low, and it failed its check on films. For about 55 bulk oxide glasses at room temperature, it gave a median 0.8 of the measured value, and 0.65 to 1.1 for eight in ten. About a quarter of those were measured as diffusivities, which we multiplied by our own heat capacities. For 19 oxide and nitride films the median was 0.8 too, but that range was 0.5 to 1.6, and it predicted the changes between one laboratory's films no better than assuming none. In–Zn and In–Ga–Zn oxides read 0.45 to 0.75, and no oxide of Hf or Zr could be checked. Other temperatures are nearly unchecked, and the cold values can be much lower still, as Si₃N₄'s was at 100 K.", "at_300_k_w_per_m_k": 1.26, "along_x_y_and_z_at_300_k_w_per_m_k": [1.18, 1.37, 1.24], "by_temperature_w_per_m_k": {"100 K": 0.485, "150 K": 0.765, "200 K": 0.982, "250 K": 1.14, "300 K": 1.26, "400 K": 1.41, "500 K": 1.5, "600 K": 1.55}}, "dielectric_response": {"method": "Perturbation theory in r²SCAN+rVV10 by our DFT code, on a shifted 2×2×2 mesh, with the ions' part from the harmonic modes at Γ. One soft mode can dominate that part in a cell.", "known_error": "These weren't themselves checked against measurements. In 356 oxide cells both constants were a median 2% above those of a method in VASP, whose static constant erred by about 25% against measured oxides. That one was 1.6 to 1.8 times too high for five of nine films with much La or Zr, and only 0.4 to 0.6 of the four highest measured constants, those of Nb₂O₅, SrTa₂O₆, LaLuO₃ and a bismuth borate.", "electronic_dielectric_constant": 3.32, "static_dielectric_constant": 11.6, "mean_born_charges_e": {"Al": 2.87, "O": -2.01, "Ti": 4.16, "Zr": 4.57}}, "run_times": ["r²SCAN+rVV10 relaxation, perturbation theory with a field and Allen–Feldman sums in our DFT code (102 atoms): 380 s on 16 vCPUs (AMD EPYC)."]}